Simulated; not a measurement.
{"formula": "RbAgPdCl6", "space_group": "P312", "property": "spin–orbit splittings at the band edges", "method": {"name": "r²SCAN with spin–orbit coupling", "program": "dft", "known_error": "In our tests on 11 semiconductors with no atom heavier than tellurium, r²SCAN's split-off energies were typically 5% under the measured ones (in Carrier and Wei, arXiv:cond-mat/0403409), while its gaps are usually too narrow, and its spin splittings have had only one test against measurement (Sakano et al., arXiv:1205.3005)."}, "notes": ["The bands, and so the gap, were made self-consistent with spin–orbit coupling, with no atom moved.", "Coordinates of k are in the reciprocal axes of the conventional cell.", "The remaining notes are on the crystal's structure and ground state.", "r²SCAN+rVV10 puts Cu's and Ag's filled d levels too high, so such a compound's gap is typically 1 to 2 eV too narrow, and can close."], "values": {"r²SCAN_gap_without_the_coupling_eV": 0.74, "r²SCAN_gap_with_the_coupling_eV": 0.71, "valence_top_at": "near k = (0.33, 0.33, 0.17)", "conduction_bottom_at": "near k = (0.67, −0.33, 0.25)", "valence_spin_splitting_meV": 35, "conduction_spin_splitting_meV": 0}, "structure": {"cell": {"a": 6.697, "c": 6.797}, "sites": [["Rb", "1a", 0, 0, 0], ["Ag", "1d", "1/3", "2/3", 0.5], ["Pd", "1f", "2/3", "1/3", 0.5], ["Cl", "6l", 0.3907, 0.0418, 0.6985]], "relaxed_in": "r²SCAN+rVV10", "starting_structure": "a calculated one from the Alexandria database"}, "ground_state": {"method": "r²SCAN+rVV10", "program": "dft", "energy_above_hull_meV_per_atom": 90, "magnetic_order": "none"}, "notes_on_the_results": {"notes": ["Without the coupling, neither edge is a threefold level that lies clear of the other bands, so no split-off energy is given.", "Spins at the valence edge: the band's two branches lie 35 meV apart, with their spins along [0 0 1]. The edge is a valley away from the k-points at which time reversal makes them meet, so it has no linear coefficient. Of such points the band comes nearest to the edge at A, 11 meV lower, near which its branches part by 2αk, with α of 0.09 eV Å along [0 0 1] and next to nothing across it.", "Spins at the conduction edge: the band's two branches lie within 1 meV of each other. The edge is a valley away from the k-points at which time reversal makes them meet, so it has no linear coefficient."]}, "run_times": {"this_property": ["r²SCAN single point, 2 runs (9 atoms): 10 s (4×4×4 k-mesh) and 19 s (150 k-points) on 4 vCPUs (Intel Xeon).", "r²SCAN single point with band energies, 3 runs (9 atoms, 96 k-points): from 29 s (bands at 48 k-points) to 35 s (bands at 67 k-points) on 4 vCPUs (Intel Xeon), summing to 97 s.", "r²SCAN+SOC single point with band energies (9 atoms, 4×4×4 k-mesh, with a search for the band edges over many further k-points): 45 s on 16 vCPUs (Intel Xeon).", "Together these used 20 vCPU-minutes."]}}